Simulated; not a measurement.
{"step": "CH3C(O)CHC(CH2)O* → CH3C(CH)O* + CH2CO*", "face": "Cu(111)", "about": "Part of a network of reactions for the thermal atomic layer deposition of Cu on itself. The slab was cut from the crystal at rev-vdW-DF2's lattice (a = 3.608 Å), and is 6.2 Å thick, with its lowest 50% of atoms held. In rev-vdW-DF2's tests of this slab with Cl, CO and an adatom, a finer k-mesh than the energies' moved an energy of adsorption by up to 0.02 eV (1.4%), a wider cell (where the site was the same) by 0.03 eV (2.2%), and more held layers by 0.04 eV (3.0%), where the percentages are of those energies' mean size.", "method": "Plane-wave PAW DFT in our DFT code. rev-vdW-DF2 made the structures and vibrations, from starts that learned potentials proposed, and r²SCAN+rVV10, optB88-vdW and RPBE are single points on those structures. optB88-vdW is close kin to rev-vdW-DF2, so their agreement shows little, and RPBE has no dispersion, so it binds large fragments too weakly. A star marks what is adsorbed. Each fragment is alone in its cell on a clean face, where a film that grows is crowded and rough. Energies are electronic, with no zero-point energy unless they say so. The slab is Cu64, with its lowest 32 atoms held, in a cell of 0.90 nm² by 25 Å, with a dipole correction. Its k-mesh is 2×2 shifted for structures and 4×4 shifted for energies, which are extrapolated from a Gaussian smearing of 0.2 eV. Each energy had a search for lower electronic states. rev-vdW-DF2's also tested for a magnet, and the other methods have spin only where it found one. Wavenumbers are with the slab held still, so by the reduced mass the stretch of a bond to one of its atoms is too low, by up to about half where that atom is much the lighter. Reactants and products are each at their lowest found, and apart, from runs that aren't among those timed here. Atoms count as bonded within 1.22 times the sum of their covalent radii plus 0.1 Å, and hollows of different stacking aren't told apart.", "search": "The learned potential PET-MAD began 18 scans and 40 guesses with the bonds half made, and refined the lowest, which it also tried at 24 other places. Another learned potential climbed from 32 copies of the lowest tops. DFT tried 5 of the lowest paths, and a lower one may exist. Moves between sites and conformers are taken to be faster than the step. One calculator jumped between all these structures, which is the likely cause of any warning on its trajectory's energy.", "known_errors": ["Against 15 barriers of small molecules on Ru, Rh, Ir and NiAl, derived from measurements (three are those of functionals that match molecular beams, one of them RPBE), the mean absolute error was 0.41 eV (46% of the mean size) in rev-vdW-DF2, 0.50 (55%) in r²SCAN+rVV10, 0.35 (39%) in optB88-vdW and 0.16 (18%) in RPBE. On average rev-vdW-DF2 put the 7 from the gas 0.56 eV (77%) too low, the 5 splittings on the surface 0.29 eV (31%) too low and the 3 recombinations 0.28 eV (22%) too high. In rev-vdW-DF2, 29 differences between them of over 0.2 eV (0.87 on average) were 58% off, and 86% had the right sign. So rev-vdW-DF2 missed our pass mark (0.2 eV and 25%, with differences under 50% off and 85% right in sign). RPBE met it. Trends between faces are barely tested. No measured case had a halogen, a precursor or a large ligand, or was on Mo or a silicide.", "A random 162 steps were searched again on PET-MAD alone, about three times as hard and from another seed. In rev-vdW-DF2 its top was over 0.1 eV lower (about 14% of a typical barrier) in 24, and that much higher in 11. Only 10 of the lower ones were converged saddles that lead to the products, and those were at most 0.5 eV lower.", "As a test of the program alone, VASP made r²SCAN+rVV10 single points on the same structures for 1099 steps of smaller fragments without spin. Its barriers differed from our DFT code's by a mean 0.004 eV (0.6% of their mean size), and by at most 0.03."], "outcome": "The top is a saddle that was converged on DFT's forces, with a negative curvature along its mode. DFT relaxations from its two sides gave the structures before and after it. Those could stop at 0.05 eV/Å, so either may be a shelf and no true minimum.", "top_above_the_reactants_eV": {"rev-vdW-DF2": 1.32, "r²SCAN+rVV10": 1.53, "optB88-vdW": 1.29, "RPBE": 0.98, "range": "0.55 eV, 43% of their mean size (0.24 eV without RPBE)"}, "reaction_energy_eV": {"rev-vdW-DF2": 1.32, "r²SCAN+rVV10": 1.51, "optB88-vdW": 1.31, "RPBE": 0.72, "range": "0.79 eV, 65% of their mean size (0.20 eV without RPBE)", "signs": "agree"}, "rates": {"about": "By transition-state theory, at kT/h over the highest in free energy of the top and the two sides, with no tunnelling, diffusion or count of equivalent paths. Where two fragments meet, a constant is per site, and is to be multiplied by both coverages. The adsorbate's atoms vibrate harmonically on a rigid slab, with imaginary modes and those under 50 cm⁻¹ raised to that, which understates the entropy of what is loosely bound.", "°C": [200, 300, 400], "forward": {"rev-vdW-DF2_zero_point_change_to_the_top_eV": -0.09, "rev-vdW-DF2_prefactor_over_the_top_at_300_°C_per_s": "1.1e+14", "log10_rate_constant_per_s": {"rev-vdW-DF2": [0.9, 3.3, 5.0], "r²SCAN+rVV10": [-1.4, 1.4, 3.3], "optB88-vdW": [1.2, 3.5, 5.2], "RPBE": [4.5, 6.2, 7.5], "range": [5.9, 4.8, 4.2], "range_without_RPBE": [2.6, 2.1, 1.9]}}, "backward": {"rev-vdW-DF2_zero_point_change_to_the_top_eV": 0.02, "rev-vdW-DF2_prefactor_over_the_top_at_300_°C_per_s": "2.3e+11", "log10_rate_constant_per_s": {"rev-vdW-DF2": [11.2, 11.2, 11.2], "r²SCAN+rVV10": [10.9, 11.0, 11.0], "optB88-vdW": [11.4, 11.3, 11.3], "RPBE": [8.4, 8.9, 9.2], "range": [3.0, 2.4, 2.1], "range_without_RPBE": [0.5, 0.3, 0.3]}}}, "in_rev-vdW-DF2": {"apart": {"CH3C(O)CHC(CH2)O*": "C to 1 Cu (×3); O to 2 Cu; O to 1 Cu", "CH2CO*": "C to 1 Cu", "CH3C(CH)O*": "C to 3 Cu; O to 1 Cu"}, "along_the_path": {"before": {"eV_against_the_top_on_the_structures_mesh": -1.34, "parting_C4–C6_Å": 1.47, "bonded": "C to 1 Cu (×3); O to 2 Cu; O to 1 Cu"}, "top": {"eV_against_the_top_on_the_structures_mesh": 0.0, "parting_C4–C6_Å": 2.54, "bonded": "C to 1 Cu; C to 2 Cu; O to 1 Cu"}, "after": {"eV_against_the_top_on_the_structures_mesh": -0.13, "parting_C4–C6_Å": 3.77, "bonded": "C to 1 Cu; C to 2 Cu; O to 1 Cu"}}, "at_the_top": {"bonds_to_the_slab_Å": {"C1–Cu(s)": [2.13], "C6–Cu(s)": [2.0, 2.14], "O13–Cu(s)": [2.0]}, "own_bonds_Å": {"C1–C4": 1.38, "C4–O5": 1.17, "C6–C8": 1.41, "C8–C9": 1.51, "C8–O13": 1.3}, "bader_charge_e": -0.78, "bader_charges_e": {"C1": -0.08, "C4": 0.93, "O5": -1.08, "C6": -0.4, "C8": 0.69, "C9": 0.02, "O13": -1.13}, "work_function_eV": {"clean": 5.02, "with_it": 4.36}, "d_band_centre_of_the_bonded_atoms_when_clean_eV": -2.44, "largest_move_of_a_slab_atom_Å": 0.16, "wavenumbers_cm-1": "152i 45 63 83 85 100 138 176 215 236 249 283 372 460 523 543 579 625 807 840 884 982 992 998 1034 1109 1315 1325 1341 1360 1417 1434 1979 2943 2969 2987 3002 3046 3048", "structure_Å": "C1 0.00 0.00 2.26; H2 -0.97 -0.51 2.32; H3 0.82 -0.51 2.78; C4 -0.02 1.34 2.58; O5 0.42 2.34 2.99; C6 -2.27 2.15 1.71; H7 -2.21 3.07 2.30; C8 -2.92 1.10 2.39; C9 -3.54 1.29 3.75; H10 -3.33 2.28 4.17; H11 -4.63 1.15 3.68; H12 -3.16 0.51 4.44; O13 -3.02 -0.11 1.91; Cu(s) 0.21 -0.22 0.16; Cu(s) -3.65 2.07 0.07; Cu(s) -1.12 2.02 0.08; Cu(s) -2.43 -0.30 0.01"}}, "run_times": ["a search for a fragment's poses with the learned potential PET-MAD (77 atoms): 505 s on 16 vCPUs (AMD EPYC).", "a search for a step's saddles with the learned potential PET-MAD (77 atoms): 2,661 s on 16 vCPUs (Intel Xeon).", "rev-vdW-DF2 search for a saddle and its ends in our DFT code, with the learned potential PET-MAD choosing the steps, 2 runs (77 atoms): 454 to 886 s each on 16 vCPUs (AMD EPYC).", "rev-vdW-DF2 relaxation of a slab in our DFT code (64 atoms): 33 s on 16 vCPUs (AMD EPYC).", "rev-vdW-DF2 single point on a slab in our DFT code, with a search for lower electronic states, 3 runs (64 to 77 atoms): 22 to 437 s each on 16 vCPUs (AMD EPYC).", "r²SCAN+rVV10 single point on a slab in our DFT code, with a search for lower electronic states, 2 runs (64 to 77 atoms): 210 to 298 s each on 16 vCPUs (AMD EPYC, Intel Xeon).", "optB88-vdW single point on a slab in our DFT code, with a search for lower electronic states, 2 runs (64 to 77 atoms): 73 to 97 s each on 16 vCPUs (Intel Xeon).", "RPBE single point on a slab in our DFT code, with a search for lower electronic states, 2 runs (64 to 77 atoms): 50 to 68 s each on 16 vCPUs (AMD EPYC).", "searches for saddles and their ends with a learned potential, and not DFT (77 atoms): 12 s on one shared H100.", "rev-vdW-DF2 force constants of an adsorbate by finite differences in our DFT code, 3 runs (77 atoms): 315 to 1,529 s each on 16 vCPUs (AMD EPYC, Intel Xeon)."]}